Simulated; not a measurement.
{"fragment": "H", "formula": "H", "covered_by": "SiCl*, 9 in the cell, or 9.3 a nm²", "face": "CsCl-type RuSi(110)", "about": "Part of a network of reactions for the thermal atomic layer deposition of RuSi on itself. The slab was cut from the crystal at rev-vdW-DF2's lattice (a = 2.931 Å), and is 6.3 Å thick, with its lowest 50% of atoms held and Ru and Si outermost. In rev-vdW-DF2 it had the lowest surface energy of 8 endings of 5 low-index faces that aren't polar, each in its smallest cell, at chemical potentials midway between those of the film's equilibria with its two neighbouring solids. In rev-vdW-DF2's tests of this slab with Cl, CO and an adatom, a finer k-mesh than the energies' moved an energy of adsorption by up to 0.03 eV (1.5%), a wider cell (where the site was the same) by 0.02 eV (1.1%), and more held layers by 0.04 eV (2.2%), where the percentages are of those energies' mean size. The film is taken to be this form of the crystal, though it may grow in another, or be amorphous.", "method": "Plane-wave PAW DFT in our DFT code. rev-vdW-DF2 made the structures and vibrations, from starts that learned potentials proposed, and r²SCAN+rVV10, optB88-vdW and RPBE are single points on those structures. optB88-vdW is close kin to rev-vdW-DF2, so their agreement shows little. RPBE has no dispersion, so it binds large fragments too weakly, to the slab and to each other. A star marks what is adsorbed. Energies are electronic, with no zero-point energy unless they say so. PET-MAD ran with D3 dispersion. The slab is Ru32Si32, with its lowest 32 atoms held, in a cell of 0.97 nm² by 25 Å, with a dipole correction. Its k-mesh is 2×2 shifted for structures and 3×3 for energies, which are extrapolated from a Gaussian smearing of 0.2 eV. Each energy had a search for lower electronic states. rev-vdW-DF2's also tested for a magnet, and the other methods have spin only where it found one. In a bond or a structure the slab's atoms are marked (s) and the layer's (l), and z is from the slab's highest atom under the layer alone. Atoms count as bonded within 1.22 times the sum of their covalent radii plus 0.1 Å, and hollows of different stacking aren't told apart. Wavenumbers are with the slab held still, so by the reduced mass the stretch of a bond to one of its atoms is too low, by up to about half where that atom is much the lighter. The layer is held still too, so the stretch of a heavy atom's bond to one of its light atoms can be several times too low. The layer's copies are spectators, and whatever the equation names is added to them. Every structure has that same count, which stay whole on the slab but are arranged anew, and its energy is taken against the layer alone, as its own search arranged it, which needn't be the lowest way. What is added can squeeze the spectators into the rest of a small cell, which can cost more than on a wide face at this coverage. Only a metal atom that is added, bare or in a complex, may bond to spectators, and not if one of its ligands is their like. Any other bond to one counts as another species, and so as another step. Whether such a layer would form, or last at a process's temperature, isn't tested here.", "the_layer_alone_in_rev-vdW-DF2": {"copies_by_their_bonds": {"Si to 2 Ru and 1 Si": 7, "Si to 1 Ru and 1 Si": 1, "Si to 2 Ru and 2 Si": 1}, "contacts_of_bonding_length_between_copies": {"Si–Si": 5, "Cl–Si": 1}}, "known_errors": ["Against 9 binding energies of H, O and small molecules on Ru, Rh and Ir, derived from measurements, the mean absolute error was 0.33 eV (29% of the mean size) in rev-vdW-DF2, 0.49 (43%) in r²SCAN+rVV10, 0.33 (29%) in optB88-vdW and 0.29 (25%) in RPBE. In rev-vdW-DF2, all of them were too strong. RPBE's error is mostly that of NH₃ and two alkanes, which it binds too weakly or not at all. In rev-vdW-DF2, 7 differences between them of over 0.2 eV (0.61 on average) were 25% off, and 100% had the right sign. So rev-vdW-DF2 missed our pass mark (0.2 eV and 25%, with differences under 50% off and 85% right in sign). Trends between faces are barely tested. No measured case had a halogen, a precursor or a large ligand, or was on Mo or a compound.", "That check is of clean faces. Among spectators only two values were checked, water's binding among O on Ru and CO's barrier to burning among O on Rh (with 0.44 of a layer, against the measured 0.5), and the mean absolute error was 0.18 eV (20% of the mean size) in rev-vdW-DF2, 0.33 (37%) in r²SCAN+rVV10, 0.18 (21%) in optB88-vdW and 0.27 (30%) in RPBE. These are too few for a pass.", "A lower arrangement may exist. A fragment that is no step's reactant has seldom had such a start.", "Of 161 random states and tops on covered faces, a search twice as long from another seed found one lower by over 0.1 eV for 29 (18%), by 1.12 eV at most, and only a higher one for 25. It found one for 1 of the 2 that had none.", "In 14 random cases with no spin in the narrower cells, VASP's r²SCAN+rVV10 gave the saddles' heights over their two ends within 0.008 eV of this program's on average (1.0% of their mean size), and 0.04 eV at worst."], "search": "The learned potential PET-MAD relaxed 72 starts, and then 32 changes to the lowest. Some were set aside, as a spectator broke up (33 starts); it bonded to a spectator (12 starts); a spectator rose out of contact with the slab (10 starts). Another learned potential relaxed the lowest again. DFT relaxed 4 of the proposed structures.", "reaction": "0.5 H2(g) → H*", "its_energy_eV": {"covered": {"rev-vdW-DF2": 0.25, "r²SCAN+rVV10": 0.16, "optB88-vdW": 0.04, "RPBE": 0.25, "range": "0.21 eV, 120% of their mean size (0.21 eV without RPBE)", "signs": "agree"}, "clean": {"rev-vdW-DF2": -0.22, "r²SCAN+rVV10": -0.28, "optB88-vdW": -0.19, "RPBE": -0.09}}, "rise_from_the_clean_face_eV": {"rev-vdW-DF2": 0.48, "r²SCAN+rVV10": 0.44, "optB88-vdW": 0.23, "RPBE": 0.34, "range": "0.25 eV, 67% of their mean size (0.25 eV without RPBE)", "signs": "agree"}, "in_rev-vdW-DF2": {"bonded": "H to 1 Ru", "bonded_on_the_clean_face": "H to 1 Ru", "bonds_to_the_slab_Å": {"H1–Ru(s)": [1.65]}, "bader_charge_e": -0.15, "work_function_eV": {"the_layer_alone": 5.11, "with_it": 5.41}, "wavenumbers_cm-1": "349 531 1837", "to_the_nearest_spectators_Å": ["H1–Si(l) 2.17", "H1–Cl(l) 2.75", "H1–Si(l) 3.03"], "structure_Å": "H1 0.00 0.00 1.29; Ru(s) -0.60 0.56 -0.14; Si(l) -1.69 1.11 2.09; Cl(l) 0.51 -1.98 3.12; Si(l) -0.16 2.84 2.34"}, "notes_on_the_results": {"doubts": ["H*, with the layer, moves an atom of the slab by about 1.02 Å, so it doesn't simply lie on the face as that was cut.", "In rev-vdW-DF2 1 of 4 starts of H* didn't stay as they were. The lowest of those bonded to a spectator, or changed or pushed off one, 0.24 eV above the given state."]}, "run_times": ["a search for a fragment's layers with the learned potential PET-MAD (96 atoms): 2,830 s on 16 vCPUs (AMD EPYC).", "anneals by molecular dynamics, and relaxations with a learned potential, and not DFT (82 atoms): 108 s on one shared H100.", "relaxations with a learned potential, and not DFT, 2 runs (82 to 83 atoms): 2 s each on one shared H100.", "rev-vdW-DF2 relaxation of a slab in our DFT code, 9 runs (82 to 83 atoms): 78 to 311 s each on 16 vCPUs (AMD EPYC, Intel Xeon).", "rev-vdW-DF2 single point on a slab in our DFT code, with a search for lower electronic states, 3 runs (82 to 83 atoms): 39 to 329 s each on 16 vCPUs (AMD EPYC, Intel Xeon).", "a search for a fragment's poses with the learned potential PET-MAD (65 atoms): 61 s on 16 vCPUs (AMD EPYC).", "a search for a fragment's poses among spectators with the learned potential PET-MAD (83 atoms): 383 s on 16 vCPUs (AMD EPYC).", "r²SCAN+rVV10 single point on a slab in our DFT code, with a search for lower electronic states, 2 runs (82 to 83 atoms): 148 to 223 s each on 16 vCPUs (AMD EPYC, Intel Xeon).", "optB88-vdW single point on a slab in our DFT code, with a search for lower electronic states, 2 runs (82 to 83 atoms): 30 to 49 s each on 16 vCPUs (AMD EPYC).", "RPBE single point on a slab in our DFT code, with a search for lower electronic states, 2 runs (82 to 83 atoms): 25 to 39 s each on 16 vCPUs (AMD EPYC).", "rev-vdW-DF2 force constants of an adsorbate by finite differences in our DFT code (83 atoms): 155 s on 16 vCPUs (Intel Xeon)."]}